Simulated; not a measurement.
{"formula": "In3GaAs4", "space_group": "P-43m", "property": "point defect", "of": {"defect": "As on Ga's site"}, "method": {"name": "r²SCAN+rVV10 supercell at one k-point, searched from several starting structures in PBEsol, corrected for its size, and set against HSE06's band edges", "program": "VASP 6.6.1, with our DFT code for the band edges and the permittivity, and pydefect 0.10.1 for the correction", "known_error": "This sort of defect wasn't checked systematically, but donors' levels deeper than 0.1 eV were 0.4 eV from measured ones on average, and anion vacancies' 0.6 eV; formation energies were 0.5 eV off for Schottky and Frenkel pairs, nearly all in halides, and a like calculation of neutral oxygen vacancies was 0.8 eV off."}, "notes": ["Charges from +2 to −2 were calculated, in a supercell of 48 atoms whose images lie 10.3 Å apart. There, at one mean-value k-point, away from Γ, VASP relaxed 15 defect structures with PBEsol, and then, with r²SCAN+rVV10, the best at each charge that the defect held. A relaxation stops, often at its first step in the second functional, once it is predicted to gain under 4 meV more in the first or 8 meV in the second, and that gain is counted. One that runs out of steps may have up to 50 meV left. The size correction (after Kumagai and Oba) uses a static permittivity of 14.5, from our DFT code's perturbation theory with r²SCAN. That functional gives this crystal a direct gap of only 0.28 eV, so the permittivity is a rough one, from a coarse k-mesh that avoids the points of high symmetry.", "Only the nearest neighbours are listed, so longer bonds may be left out."], "caution": "Some of these results are doubtful; see the notes after them.", "values": {"host_band_gap_eV": 0.58, "stable_charges": [2, 1, 0], "transition_levels": [{"charges": "+2/+1", "above_valence_band_eV": 0.21, "below_conduction_band_eV": 0.37}, {"charges": "+1/0", "above_valence_band_eV": 0.55, "below_conduction_band_eV": 0.03}], "formation_energy_with_fermi_level_at_valence_band_top_eV": {"+2": 0.65, "+1": 0.85, "0": 1.41, "-1": 2.93}, "formation_energy_with_fermi_level_in_mid_gap_eV": 1.15, "growth_for_these_energies": {"favours_the_defect": "most", "chemical_potentials_from_elements_at_0_K_eV": {"As": 0.0, "Ga": -0.88}, "in_equilibrium_with": ["the phases into which the crystal would decompose, in its place", "elemental As", "solid InAs from the Materials Project"]}, "opposite_growth": {"chemical_potentials_from_elements_at_0_K_eV": {"As": -0.72, "Ga": -0.16}, "in_equilibrium_with": ["the phases into which the crystal would decompose, in its place", "elemental In", "solid GaAs from the Materials Project"], "adds_to_formation_energy_eV": 1.44}, "unpaired_electrons": {"+2": 0, "+1": 1, "0": 0}, "capture_of_a_carrier": {"charge_before": 2, "captures": "electron", "zero_phonon_line_eV": 0.37, "relaxation_energy_eV": 0.17, "mean_phonon_energy_meV": 22, "huang_rhys_factor": 7.7, "classical_barrier_to_nonradiative_capture_eV": 0.06, "emission_peak_if_radiative_eV": null, "emission_width_at_300_K_eV": null}}, "structure": {"cell": {"a": 5.973}, "sites": [["In", "3c", 0, 0.5, 0.5], ["Ga", "1a", 0, 0, 0], ["As", "4e", 0.2395, 0.2395, 0.2395]], "relaxed_in": "r²SCAN+rVV10", "starting_structure": "an ordered model of a disordered alloy, made by putting other elements into a structure from the Materials Project or the Crystallography Open Database and relaxing it with the learned potential PET-OMat"}, "ground_state": {"method": "r²SCAN+rVV10", "program": "our DFT code", "energy_above_hull_meV_per_atom": 15, "magnetic_order": "none"}, "notes_on_the_results": {"notes": ["Aligned by the mean electrostatic potential, HSE06's valence-band top lies 0.14 eV below r²SCAN+rVV10's, and its conduction-band bottom 0.18 eV above r²SCAN+rVV10's, whose gap is 0.26 eV with the supercell's settings. Unless it is said below, a deep level stays put while those edges move, so its depth changes by that edge's shift.", "At a charge of +2, it has 4 As at 2.48 Å, where Ga had 4 As at 2.48 Å. At a charge of +1, with one unpaired electron and 74% of the atoms' spin on five As, it has 4 As at 2.55 Å, where Ga had 4 As at 2.48 Å. At a charge of 0, it has 4 As at 2.61 Å, where Ga had 4 As at 2.48 Å.", "These energies put the crystal 15 meV per atom above its competing phases of other formulas, which is within the functional's error, so it is taken as level with them, which narrows the chemical potentials' range or fixes them.", "At a charge of +2 the defect can capture an electron from the conduction-band bottom, which frees 0.37 eV. The atoms then move, by 2.0 amu^½ Å in mass-weighted distance, and give 0.17 eV to phonons, so the emission peaks at 0.20 eV. Of that relaxation, 0.03 eV is the correction for the cell's size, mostly for the ions' polarisation beyond it. The motion and its forces are only those within the cell. By the forces that set off that motion, the phonons' mean energy is 22 meV, and so the Huang–Rhys factor is 7.7. That makes the band 0.14 eV wide at half its height in the cold, and 0.23 eV at 300 K. The two states' parabolas cross 0.06 eV up, which is the classical barrier to capture without light. Any error in HSE06's gap passes into these energies. Stiff modes rule the phonons' mean energy, so the Huang–Rhys factor is a lower bound. By these energies so much of what the capture frees goes to phonons that it would hardly give light, so its peak and width are only for information. In our tests in GaN, this method's emission peaks were 0.15 to 0.9 eV too low.", "That near the valence-band top, and at so high a charge, (+2/+1) may not lie in the gap at all, given the error of the correction for the cell's size.", "These numbers aren't settled, and are only for information. With the Fermi level at the valence-band top, the formation energy came out at 4.49 eV at a charge of −2.", "The remaining notes are on the crystal's structure and ground state.", "In r²SCAN+rVV10, a gap as narrow as this crystal's is often half the real one, or less."]}, "run_times": {"this_property": ["Our DFT code, r²SCAN single point, 2 runs (8 atoms): 9 s (54 k-points) and 15 s (256 k-points) on 4 vCPUs (Intel Xeon).", "Our DFT code, r²SCAN single point with band energies, 4 runs (8 atoms): from 9 s (5×5×5 k-mesh, bands at 4 k-points) to 16 s (108 k-points, bands at 51 k-points) on 4 vCPUs, summing to 47 s.", "Our DFT code, HSE06 single point with band energies, 2 runs (8 atoms, 5×5×5 k-mesh): 37 s (bands at 1 k-point) and 44 s (bands at 3 k-points) on 16 vCPUs (AMD EPYC).", "Our DFT code, r²SCAN DFPT permittivity and Born charges with their ground state (8 atoms, 54 k-points): 3.3 min on 4 vCPUs (Intel Xeon).", "Our DFT code, r²SCAN DFPT Γ-point phonons with their ground state (8 atoms, 54 k-points): 17 min on 4 vCPUs (Intel Xeon).", "pydefect, finite-size charge corrections, 16 runs: 2 to 3 s each on 4 vCPUs (Intel Xeon), summing to 35 s.", "Its runs, timed or not, include those on the perfect crystal, and any on an element, but not those behind its hull of competing phases."]}}